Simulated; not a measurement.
{"formula": "RhSi3P3", "space_group": "P2_1", "property": "relaxed structure and formation energy", "method": {"name": "r²SCAN", "program": "dft", "known_error": "On compounds other than oxides and halides in our tests, it missed measured formation enthalpies by 0.06 eV per atom and volumes by 1.6% on average. Its competing phases and elements may have used any of our builds. Put on one zero, their energies agreed within 0.13 meV per atom in nine of ten, but about one magnetic run in fifty ended in another state."}, "notes": ["A learned potential took the relaxation's first steps, and DFT finished it. No distortion of lower symmetry was looked for, except any that an order of spins or orbitals brings, so the crystal may be unstable against one.", "The hull is built from a list of measured and predicted phases of these elements, in the same method. Most of those were relaxed by a learned potential and then loosely by DFT, which in a few left the potential's cell as it was.", "In our tests the cohesive energies of 22 transition metals missed by 0.4 eV per atom on average, and a compound carries its elements' errors in proportion.", "A label such as Rh1 counts that element's sites, in the structure's order.", "The formation energy is relative to fcc Rh, diamond Si and black P (measured enthalpies usually start from red P or else from white P, which lies higher).", "The gap in r²SCAN is typically 20 to 30% too narrow, by our tests."], "structure": {"cell": {"a": 6.065, "b": 5.865, "c": 13.061, "beta": 90.02}, "sites": [["Rh", "2a", 0.012, 0, 0.3795], ["Rh", "2a", 0.4849, 0.0705, 0.8796], ["Si", "2a", 0.0626, 0.531, 0.9299], ["Si", "2a", 0.0849, 0.3751, 0.4515], ["Si", "2a", 0.1604, 0.5019, 0.1821], ["Si", "2a", 0.3739, 0.9655, 0.715], ["Si", "2a", 0.3719, 0.9456, 0.4279], ["Si", "2a", 0.4683, 0.9487, 0.1727], ["P", "2a", 0.0305, 0.1123, 0.6747], ["P", "2a", 0.1133, 0.1436, 0.9267], ["P", "2a", 0.1304, 0.1136, 0.2111], ["P", "2a", 0.3589, 0.5785, 0.6814], ["P", "2a", 0.4034, 0.6869, 0.9476], ["P", "2a", 0.4386, 0.5535, 0.4301]], "relaxed_in": "r²SCAN", "before_relaxation": {"source": "a guess, made by putting other elements into another crystal's structure, and relaxing or resizing it with learned potentials", "space_group": "P2_1", "cell": {"a": 6.084, "b": 5.885, "c": 13.082, "beta": 90.08}, "sites": [["Rh", "2a", 0.0132, 0, 0.3804], ["Rh", "2a", 0.4829, 0.0724, 0.8804], ["Si", "2a", 0.0618, 0.5304, 0.9298], ["Si", "2a", 0.0877, 0.3769, 0.4498], ["Si", "2a", 0.1616, 0.5012, 0.182], ["Si", "2a", 0.372, 0.965, 0.7154], ["Si", "2a", 0.3743, 0.9446, 0.4282], ["Si", "2a", 0.4688, 0.9499, 0.1736], ["P", "2a", 0.0295, 0.1139, 0.6752], ["P", "2a", 0.1124, 0.1439, 0.9269], ["P", "2a", 0.1303, 0.1135, 0.2116], ["P", "2a", 0.3558, 0.5778, 0.6804], ["P", "2a", 0.4026, 0.6886, 0.9459], ["P", "2a", 0.4411, 0.5534, 0.429]]}}, "values": {"formation_energy_eV_per_atom": -0.469, "energy_above_hull_meV_per_atom": 26, "cohesive_energy_eV_per_atom": 4.7, "band_gap_eV": 1.42, "gap_is_direct": false, "least_direct_gap_eV": 1.65, "density_g_per_cm3": 4.0, "volume_Å3_per_atom": 16.59, "magnetic_order": "none", "dimensions_of_bonding": 3, "is_polar": true, "nearest_neighbours_Å": {"Si–P": 2.24, "Rh–Si": 2.29}, "neighbours": {"Rh1": "3 Si (1 at 2.29, 1 at 2.40 and 1 at 2.43 Å) and 3 P (1 at 2.40, 1 at 2.41 and 1 at 2.43 Å)", "Rh2": "3 Si (1 at 2.33 and 2 at 2.34 Å) and 3 P (1 at 2.38, 1 at 2.45 and 1 at 2.47 Å)", "Si1": "4 P at 2.24 to 2.29 Å [SiP₄ tetrahedron, angles 103 to 118°]", "Si2": "2 P at 2.27 and 2.40 Å and 2 Rh at 2.40 and 2.43 Å [1 more P at 3.31 Å]", "Si3, Si4 and Si5": "3 P at 2.27 to 2.34 Å and 1 Rh at 2.29 to 2.34 Å [SiP₃, with angles of 92 to 113°]", "Si6": "3 P (1 at 2.24, 1 at 2.30 and 1 at 2.32 Å) and 1 Rh at 2.34 Å [SiP₃, with angles of 95, 101 and 102°]", "P1, P2, P3 and P4": "3 Si at 2.24 to 2.34 Å and 1 Rh at 2.38 to 2.43 Å", "P5": "2 Si at 2.24 and 2.27 Å and 2 Rh at 2.45 and 2.47 Å", "P6": "4 Si (2 at 2.27, 1 at 2.34 and 1 at 2.40 Å)"}, "shortest_distances_of_other_pairs_Å": {"Si–Si": 3.08}, "lowest_mixture_of_other_formulas": [{"formula": "SiP", "space_group": "Cmc2_1", "share_of_atoms": 0.593, "formation_energy_eV_per_atom": -0.182, "structure_is_from": "the Materials Project"}, {"formula": "Rh3Si4", "space_group": "Pnma", "share_of_atoms": 0.231, "formation_energy_eV_per_atom": -0.739, "structure_is_from": "the Materials Project"}, {"formula": "RhP3", "space_group": "Im-3", "share_of_atoms": 0.176, "formation_energy_eV_per_atom": -0.667, "structure_is_from": "the Materials Project"}], "energy_above_that_mixture_meV_per_atom": -73}, "notes_on_the_results": {"notes": ["Through its 3 P, Rh1 shares corners with 9 Si. Through its 3 P, Rh2 shares corners with 2 Rh (Rh–P–Rh 122°) and 7 Si. Through its 2 to 4 P, each Si shares corners with 1 to 5 Rh and 5 to 8 Si (Si–P–Si 90 to 116°).", "The crystal lies 26 meV per atom above another structure of this formula, one from our own calculations in space group Cm. That structure has a formation energy of −0.495 eV per atom and 16.7 Å³ per atom, and is listed with 7 atoms in its primitive cell. On its own mesh of k-points, that structure's gap is 1.2 eV in r²SCAN.", "The relaxed crystal is itself among the listed phases, one built by analogy with a form of CoSi₃P₃.", "No moments survive from a start with parallel spins.", "The band gap is indirect, from a point near k = (0.03, 0.47, 0.14) to a point near k = (0.4, 0.47, −0.03). The least direct gap lies at a point near k = (0.3, 0.42, 0.08). Here k is in the reciprocal axes of the conventional cell."]}, "run_times": {"relaxation_and_ground_state": ["The learned potential PET-MAD, first guess at the structure, which DFT may not use (28 atoms): 8 s on 4 vCPUs (AMD EPYC).", "r²SCAN single point, 2 runs (28 atoms): 14 s (24 k-points, spin-polarised) and 17 s (100 k-points) on 16 vCPUs (AMD EPYC).", "r²SCAN relaxation (28 atoms, 24 k-points, 5 steps): 16 s on 16 vCPUs (AMD EPYC).", "r²SCAN single point with band energies, 4 runs (28 atoms, 24 k-points): from 15 s (bands at 25 k-points) to 24 s (bands at 46 k-points) on 16 vCPUs (AMD EPYC), summing to 78 s.", "Together these used 34 vCPU-minutes."]}}